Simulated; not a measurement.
{"formula": "AgHg2PaBr6", "space_group": "P-3m1", "property": "relaxed structure and formation energy", "method": {"name": "r²SCAN+rVV10", "program": "dft", "known_error": "On compounds of Pa to Cm in our tests, with or without rVV10, it missed over 50 measured formation enthalpies by 0.07 to 0.08 eV per atom and 147 volumes by 2.2% on average. Its competing phases and elements may have used any of our builds. Put on one zero, their energies agreed within 0.13 meV per atom in nine of ten, but about one magnetic run in fifty ended in another state."}, "notes": ["The values with spin–orbit coupling rest on a further run, with no atom moved. All the others leave it out. With Pa to Cm we haven't tested the coupling's effect on the formation energy against measurement, and it can differ much between functionals and between programs.", "The hull is built from a list of measured and predicted phases of these elements, in the same method. Most of those were relaxed by a learned potential and then loosely by DFT, which in a few left the potential's cell as it was.", "In our tests the cohesive energies of 22 transition metals missed by 0.4 eV per atom on average, and a compound carries its elements' errors in proportion.", "In our tests the cohesive energies of Th to Cm missed by up to 1 eV per atom.", "Our list of phases has no other structure of this formula, so none was compared.", "Few compounds of Pa have been made, so a missing competing phase is likelier than usual.", "Protactinium has no stable isotope, so this crystal is radioactive.", "Where empty 5f levels set the gap, that in r²SCAN+rVV10 can be far narrower than a hybrid functional's, and we haven't tested it against measurement.", "With spin–orbit coupling a gap in r²SCAN+rVV10 is usually too narrow, so it needn't be nearer the real one than the gap without."], "values": {"formation_energy_eV_per_atom": -0.965, "energy_above_hull_meV_per_atom": 76, "cohesive_energy_eV_per_atom": 3.01, "band_gap_eV": 1.04, "gap_is_direct": false, "least_direct_gap_eV": 1.06, "density_g_per_cm3": 6.01, "volume_Å3_per_atom": 33.7, "magnetic_order": "none", "formation_energy_with_spin_orbit_eV_per_atom": -0.954, "band_gap_with_spin_orbit_eV": 0.92, "least_direct_gap_with_spin_orbit_eV": 0.96, "dimensions_of_bonding": 3, "is_polar": false, "nearest_neighbours_Å": {"Pa–Br": 2.72, "Ag–Br": 2.85, "Hg–Br": 3.82}, "neighbours": {"Ag": "6 Br at 2.85 Å and 2 Pa at 3.38 Å [AgBr₆ octahedron, angles 84 to 96°]", "Hg": "12 Br (6 at 3.82, 3 at 3.86 and 3 at 4.18 Å) [HgBr₁₂ anticuboctahedron]", "Pa": "6 Br at 2.72 Å and 2 Ag at 3.38 Å [PaBr₆ octahedron]", "Br": "1 Pa at 2.72 Å, 1 Ag at 2.85 Å and 4 Hg (2 at 3.82, 1 at 3.86 and 1 at 4.18 Å)"}, "lowest_mixture_of_other_formulas": [{"formula": "AgPaBr6", "space_group": "C2/m", "share_of_atoms": 0.8, "formation_energy_eV_per_atom": -1.302, "structure_is_from": "Alexandria"}, {"formula": "Hg", "share_of_atoms": 0.2}], "energy_above_that_mixture_meV_per_atom": 76}, "structure": {"cell": {"a": 7.588, "c": 6.76}, "sites": [["Ag", "1a", 0, 0, 0], ["Hg", "2d", "1/3", "2/3", 0.2063], ["Pa", "1b", 0, 0, 0.5], ["Br", "6i", 0.1682, 0.8318, 0.7343]], "relaxed_in": "r²SCAN+rVV10", "before_relaxation": {"source": "a calculated one from the Alexandria database", "space_group": "P-3m1", "cell": {"a": 8.266, "c": 6.955}, "sites": [["Ag", "1a", 0, 0, 0], ["Hg", "2d", "1/3", "2/3", 0.2151], ["Pa", "1b", 0, 0, 0.5], ["Br", "6i", 0.1547, 0.8453, 0.73]]}}, "notes_on_the_results": {"notes": ["DFT reaches this structure both by itself and after a learned potential has taken the relaxation's first steps. No distortion of lower symmetry was looked for, except any that an order of spins or orbitals brings, so the crystal may be unstable against one.", "Through its 6 Br, Ag shares faces with 6 Hg and 2 Pa, and corners with 6 Hg. Through its 12 Br, Hg shares faces with 3 Ag, 8 Hg and 3 Pa, and corners with 3 Ag, 6 Hg and 3 Pa. Through its 6 Br, Pa shares faces with 2 Ag and 6 Hg, and corners with 6 Hg.", "The crystal's strongest bonds, judged by their lengths, formed chains before its relaxation, and now form a three-dimensional network. A bond that joins them, Hg–Br, has shortened from 4.15 to 3.82 Å.", "The formation energy is relative to fcc Ag, solid Hg, tetragonal Pa and solid Br₂.", "No moments survive from a start with parallel spins.", "The band gap is indirect, from L to K. The least direct gap lies at L."]}, "run_times": {"relaxation_and_ground_state": ["The learned potential PET-MAD, first guess at the structure, which DFT may not use (10 atoms): 12 s on 4 vCPUs (AMD EPYC).", "r²SCAN+rVV10 single point, 3 runs (10 atoms): from 11 s (3×3×3 k-mesh) to 26 s (36 k-points, spin-polarised) on 4 vCPUs (Intel Xeon), summing to 59 s.", "r²SCAN+rVV10 relaxation, 3 runs (10 atoms): from 12 s (3×3×3 k-mesh, 2 steps) to 58 s (36 k-points, 8 steps) on 4 vCPUs (Intel Xeon), summing to 1.8 min.", "r²SCAN+rVV10 relaxation (10 atoms, 150 k-points, 2 steps): 10 s on 16 vCPUs (Intel Xeon).", "r²SCAN+rVV10 single point with band energies (10 atoms, 36 k-points, bands at 41 k-points): 9 s on 16 vCPUs (Intel Xeon).", "r²SCAN+rVV10 single point with band energies (10 atoms, 36 k-points, bands at 27 k-points): 31 s on 4 vCPUs (Intel Xeon).", "r²SCAN+rVV10+SOC single point with band energies, 2 runs (10 atoms, 3×3×3 k-mesh): 6 s (bands at 9 k-points) and 6 s (with a search for the band edges over many further k-points) on 16 vCPUs (AMD EPYC).", "Together these used 22 vCPU-minutes."]}}